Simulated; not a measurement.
{"formula": "Pd6AgAu", "space_group": "P4/mmm", "property": "magnetic moments under pressure", "method": {"name": "r²SCAN, from cells of slightly less and more volume with the shape and atoms relaxed, at 0 K", "program": "dft", "known_error": "In our tests of r²SCAN on three strongly magnetic metals, the net moment's fall with pressure was within 12% of the measured one in two of them, but three times too small in YFe₂, and in 29 crystals whose d ln m/d ln V was 1 or more, another meta-GGA found no magnetic order in half, and typically differed by a factor of two in the rest."}, "notes": ["The values leave out spin–orbit coupling."], "caution": "The crystal's structure or ground state is in some doubt; see the notes after the results.", "values": {"log_moment_slope_with_log_volume": 11.6, "hydrostatic_bulk_modulus_GPa": 166}, "structure": {"cell": {"a": 3.947, "c": 7.958}, "sites": [["Pd", "1a", 0, 0, 0], ["Pd", "1b", 0, 0, 0.5], ["Pd", "4i", 0, 0.5, 0.2492], ["Ag", "1c", 0.5, 0.5, 0], ["Au", "1d", 0.5, 0.5, 0.5]], "relaxed_in": "r²SCAN", "starting_structure": "a calculated one from the Alexandria database"}, "ground_state": {"method": "r²SCAN", "program": "dft", "energy_above_hull_meV_per_atom": 9, "magnetic_order": "ferromagnetic", "kind_of_order_is_decided_in_this_method": false}, "notes_on_the_results": {"notes": ["With 2% less and more volume (steps of 0.02 in ln V), and the shape and atoms relaxed, in the same magnetic order, the pressure changes by +3.51 and −3.13 GPa, which is a bulk modulus of 166 GPa. Each 1% of volume changes a by 0.33% and c by 0.33%.", "The integral of the spin density's size, which is 0.13 μB per atom, changes by −25.21% when squeezed and by +21.05% when stretched, so d ln m/d ln V is 11.57. The net moment changes by −0.239 and +0.198 μB per formula unit.", "The remaining notes are on the crystal's structure and ground state.", "The magnetic order is undecided, since the lowest states are too close to rank with confidence. DFT often gives a metal weak moments that the real one lacks, so this one's may not be real."]}, "run_times": {"this_property": ["r²SCAN relaxation in a fixed cell, 7 runs (8 atoms, 810 k-points, spin-polarised): from 13 s (1 step) to 20 s (3 steps) on 16 vCPUs (AMD EPYC), summing to 2.0 min."]}}